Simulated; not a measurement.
{"formula": "KFe2I8", "space_group": "C2/m", "property": "band gap", "method": {"name": "HSE06, without phonons or spin–orbit coupling, but for the values that name the coupling", "program": "dft", "known_error": "In our tests on 44 magnetic insulators of 3d metals, HSE06 missed the measured gap, mostly an edge of absorption, by 0.7 eV on average, and was usually too wide."}, "notes": ["Whether the gap is direct is judged in the zone of the magnetic cell, which is twice as large as the crystal's primitive cell and folds its bands.", "That is with the moments along c, and is only an estimate, since a magnet's band edges may be other states in the two methods.", "The remaining notes are on the crystal's structure and ground state.", "r²SCAN+U+rVV10 can choose the wrong magnetic order, or give one to a crystal that really has none."], "caution": "The crystal's structure or ground state is in some doubt; see the notes after the results.", "values": {"band_gap_eV": 1.27, "gap_type": "indirect", "least_direct_gap_eV": 1.3, "band_gap_with_spin_orbit_eV": 1.1, "sizes_of_the_largest_moments_within_atomic_spheres_μB": {"Fe": 3.83, "I": 0.12}}, "structure": {"cell": {"a": 12.85, "b": 11.852, "c": 6.71, "beta": 100.15}, "sites": [["K", "2a", 0, 0, 0], ["Fe", "4i", 0.2312, 0, 0.6409], ["I", "4i", 0.2562, 0, 0.2742], ["I", "4i", 0.4342, 0, 0.7793], ["I", "8j", 0.1409, 0.179, 0.7291]], "relaxed_in": "r²SCAN+U+rVV10 (U = 2.5 eV on Fe)", "starting_structure": "a calculated one from the Alexandria database"}, "ground_state": {"method": "r²SCAN+U+rVV10", "program": "dft", "energy_above_hull_meV_per_atom": 142, "band_gap_eV": 0.78, "band_gap_with_spin_orbit_eV": 0.62, "magnetic_order": "antiferromagnetic"}, "notes_on_the_results": {"notes": ["The gap with spin–orbit coupling is HSE06's, less the 0.17 eV that the coupling takes from the gap in r²SCAN+U+rVV10 on this structure.", "The remaining notes are on the crystal's structure and ground state.", "The ground state's band edges weren't searched for again with spin–orbit coupling, so its gap with that may be too wide."]}, "run_times": {"this_property": ["HSE06 single point with band energies (22 atoms, 9 k-points, bands at 6 k-points, spin-polarised): 2.0 min on 32 vCPUs (Intel Xeon).", "PBEsol+U single point (22 atoms, 4 k-points, spin-polarised): 15 s on 4 vCPUs (AMD EPYC).", "HSE06 single point (22 atoms, 9 k-points, spin-polarised): 60 s on 32 vCPUs (Intel Xeon).", "Together these used 96 vCPU-minutes."]}}